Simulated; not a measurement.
{"formula": "Sb2Se3", "space_group": "Pnma", "property": "the electronic and static permittivities, Born charges and optical vibrations at Γ", "method": {"name": "the dielectric response, starting from the crystal as relaxed in revPBE", "program": "our DFT code", "run_in": "revPBE", "as_run": ["Our DFT code calculated the response to a field and the vibrations at Γ by perturbation theory in revPBE, for the relaxed crystal."], "by_quantity": ["birefringence: revPBE, of the electrons alone, at long wavelengths; in size", "refractive index: revPBE, of the electrons alone, at long wavelengths"], "in_general": "Perturbation theory gives the electronic permittivity and, except in most magnets, the Born charges. Where it can't take the ground state's functional, another stands in. Harmonic vibrations give the ions' part. Against measurements, r²SCAN's electronic permittivity was typically 5% off (HSE06's 2%), at worst 31% high or 66% low, and the top frequency 3%. Across 120 crystals, r²SCAN's static permittivity was typically 4% off below 20, and 21% above. Our DFT code gives the electrons' response and force constants. A repeat uses VASP. Our own scripts take slopes where runs give only forces or Berry phases, impose symmetry and sum rules, find the modes, and apply Gonze and Lee's formulas.", "caveats": ["In our tests r²SCAN's ε∞ was 7% above measurement in GaAs, but 29% in Cu₂O, whose band edge has d states."]}, "notes": ["Our DFT code calculated the response to a field and the vibrations at Γ by perturbation theory in revPBE, for the relaxed crystal."], "caution": "Some of these results are doubtful; see the notes after them.", "values": {"electronic_permittivity": 8.83, "static_permittivity": null, "refractive_index": 2.972, "birefringence": 1.809, "lowest_optical_vibration_at_Γ_in_cm⁻¹": -2, "highest_vibration_at_Γ_without_the_longitudinal_shift_in_cm⁻¹": 228, "highest_vibration_at_Γ_with_the_longitudinal_shift_in_cm⁻¹": 228}, "structure": {"cell": {"a": 18.098, "b": 4.064, "c": 11.178}, "sites": [["Sb", "4c", 0.0354, 0.25, 0.1555], ["Sb", "4c", 0.4027, 0.25, 0.9595], ["Se", "4c", 0.0312, 0.25, 0.6425], ["Se", "4c", 0.1542, 0.25, 0.312], ["Se", "4c", 0.4017, 0.25, 0.5291]], "relaxed_in": "revPBE", "starting_structure": "a measured one from the Crystallography Open Database"}, "notes_on_the_results": {"notes": ["Electronic permittivity ε∞, with the ions held: 3.13 along a, 12.80 along b and 10.57 along c, with a mean of 8.83. Well below the gap and above the vibrations, the mean gives a refractive index of 2.972, and the birefringence is 1.809. In revPBE, whose gaps are usually too narrow, the least direct gap is only 1.04 eV, so the index and the figures that follow from it may be too large. In our tests r²SCAN's ε∞ was 7% above measurement in GaAs, but 29% in Cu₂O, whose band edge has d states.", "Born charges in e, as means over directions: Sb1 +4.11 (principal values +0.35, +5.48 and +6.50), Sb2 +3.41 (principal values +0.35, +3.68 and +6.20), Se1 −2.26 (principal values −3.41, −3.16 and −0.21), Se2 −2.64 (principal values −3.87, −3.69 and −0.37), Se3 −2.62 (principal values −4.40, −3.17 and −0.29).", "The static permittivity is too unsure to count as a result. A polar vibration, at 5 cm⁻¹, is too near zero to tell whether the crystal would distort, since for such a vibration a real frequency under 20 cm⁻¹ can't be told from an imaginary one. As calculated, the static permittivity would be 3.67 along a, 52.0 along b and 73.0 along c, with a mean of 42.9.", "Optical vibrations at Γ, without the longitudinal shift, run from 2i to 228 cm⁻¹, and number 57. The lowest one's kinetic energy is 51% Sb and 49% Se, and the highest one's 57% Se and 43% Sb. With the field that a long polar wave brings, the highest frequency in any direction is 228 cm⁻¹.", "By site, the lowest vibration's kinetic energy is 25% Sb2, 25% Sb1, 16% Se3, 16% Se1 and 16% Se2."], "on_the_method": {"caveats": ["In revPBE, whose gaps are usually too narrow, the least direct gap is only 1.04 eV, so the index and the figures that follow from it may be too large.", "The static permittivity is too unsure to count as a result. A polar vibration, at 5 cm⁻¹, is too near zero to tell whether the crystal would distort, since for such a vibration a real frequency under 20 cm⁻¹ can't be told from an imaginary one.", "Its layers, chains or molecules are all but unbound in this functional, so its volume probably depends on where the relaxation stopped."]}}, "run_times": {"this_calculation": ["Our DFT code, revPBE DFPT Γ-point phonons, permittivity and Born charges with their ground state (20 atoms, 36 k-points, 640-point k-mesh for the field's response in a reduced basis): 55 min on 16 vCPUs (AMD EPYC)."]}}